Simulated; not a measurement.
{"formula": "GaAl3N4", "space_group": "Pm", "property": "point defect", "of": {"defect": "Al vacancy", "site": ["Al", "1a", 0.4985, 0, 0.3346]}, "method": {"name": "r²SCAN supercell at one k-point, searched from several starting structures in PBEsol, corrected for its size, and set against HSE06's band edges", "program": "VASP 6.6.1, with our DFT code for the band edges and the permittivity, and pydefect 0.10.1 for the correction", "known_error": "This sort of defect wasn't checked systematically, but donors' levels deeper than 0.1 eV were 0.4 eV from measured ones on average, and anion vacancies' 0.6 eV; formation energies were 0.5 eV off for Schottky and Frenkel pairs, nearly all in halides, and a like calculation of neutral oxygen vacancies was 0.8 eV off."}, "notes": ["At a charge of −1 or above, the vacancy's holes can bond the anions around it in many ways. So further starting structures brought those anions together, or moved one towards the empty site. The most promising new structures, if any, were also relaxed in r²SCAN, and count where it finds them clearly lower. A still lower one isn't ruled out.", "Only the nearest neighbours are listed, so longer bonds may be left out.", "The remaining notes are on the crystal's structure and ground state.", "The gap in r²SCAN is typically 20 to 30% too narrow, by our tests."], "caution": "Some of these results are doubtful; see the notes after them.", "values": {"stable_charges": null, "transition_levels": null, "formation_energy_with_fermi_level_at_valence_band_top_eV": null, "formation_energy_with_fermi_level_in_mid_gap_eV": null}, "structure": {"cell": {"a": 5.038, "b": 3.125, "c": 5.411, "beta": 90.04}, "sites": [["Ga", "1a", 0, 0, 0], ["Al", "1a", 0.4985, 0, 0.3346], ["Al", "1b", 0.4988, 0.5, 0.8313], ["Al", "1b", 0.9992, 0.5, 0.4989], ["N", "1a", 0.3888, 0, 0.9999], ["N", "1a", 0.8761, 0, 0.3403], ["N", "1b", 0.3768, 0.5, 0.4991], ["N", "1b", 0.8741, 0.5, 0.8255]], "relaxed_in": "r²SCAN", "starting_structure": "a calculated one from the Materials Project"}, "ground_state": {"method": "r²SCAN", "program": "our DFT code", "energy_above_hull_meV_per_atom": 4, "magnetic_order": "none"}, "notes_on_the_results": {"notes": ["Charges from +3 to −3 were calculated, in a supercell of 64 atoms whose images lie 9.7 Å apart. There, at one mean-value k-point, away from Γ, VASP relaxed 44 defect structures with PBEsol, and then, with r²SCAN, the best at each charge that the defect held. A relaxation stops, often at its first step in the second functional, once it is predicted to gain under 4 meV more in the first or 8 meV in the second, and that gain is counted. One that runs out of steps may have up to 50 meV left. The size correction (after Kumagai and Oba) uses a static permittivity of 8.1 to 9.4 by axis. Of three sites it is on the one that is lowest at a charge of −3, by 0.08 and 0.28 eV in PBEsol. Its other charges were started only there, and on another site its levels may differ.", "The band edges are HSE06's, by our DFT code, 4.9 eV apart. Aligned by the mean electrostatic potential, HSE06's valence-band top lies 0.64 eV below r²SCAN's, and its conduction-band bottom 0.13 eV above r²SCAN's, whose gap is 4.16 eV with the supercell's settings. Unless it is said below, a deep level stays put while those edges move, so its depth changes by that edge's shift.", "The defect's levels aren't settled, since at a charge of −1 a run didn't finish or didn't settle.", "The study goes on without counting those runs of the defect, so none of the numbers below is settled. That leaves no calculated state at a charge of −1, though one there may be stable. It may lie far lower, so any formation energy below may be far too high, and any charge beyond those that were calculated is a guess. As the Fermi level rises through the gap, the defect's charge goes from +2 to −2, then −3. (+2/−2) isn't settled: at a charge of 0, a further hole may well be held like the one before it, but this method can't show by how much. The charge of +2 may not be stable at all, since the state at a charge of −1 may lie lower. (−2/−3) lies 3.18 eV above the valence-band top and 1.75 eV below the conduction-band bottom: its hole traps itself on a single N (one with 2 Al and 1 Ga neighbours). That comes from the closed shell's own orbital, counted from the band edge, which avoids the self-interaction that spreads such a carrier. This level moves with that edge, so HSE06's shift is no part of its depth.", "At a charge of −3, its 4 nearest N (at first 1.90 Å away) move about 0.25 Å outwards. At a charge of +2, with one unpaired electron and 73% of the atoms' spin on one N, one N atom nearby moves 1.9 Å, into the empty site, and then has 2 N at 1.48 Å. At a charge of −2 the defect has the trapped hole. 73% of its orbital is on one N. The N's 2 bonds to Al, of 1.79 Å, lengthen by 0.07 Å, and its bond to Ga, of 1.86 Å, lengthens by 0.07 Å.", "Formation energy, not settled: 6.60 eV with the Fermi level in mid-gap (6.24 eV at the valence-band top and −0.08 eV at the conduction-band bottom), under the conditions of growth that favour the defect most, with a chemical potential, counted from the element at 0 K, of −2.23 eV for Al, in equilibrium with N₂ gas at 1000 K and 1 bar and solid AlN from the Materials Project. Under the conditions that favour it least, it costs 0.28 eV more. Where the energy is below zero, the defect would form until it had moved the Fermi level. These energies put the crystal 4 meV per atom above its competing phases of other formulas, which is within the functional's error, so it is taken as level with them, which narrows the chemical potentials' range or fixes them.", "At a charge of −2 the defect can capture an electron from the conduction-band bottom, which frees 1.75 eV. Its luminescence isn't settled, since its levels aren't, so these numbers are only for information. The atoms then move, by 1.2 amu^½ Å in mass-weighted distance, and give 0.62 eV to phonons, so the emission peaks at 1.13 eV. Of that relaxation, 0.21 eV is the correction for the cell's size, mostly for the ions' polarisation beyond it. The motion and its forces are only those within the cell. By the forces that set off that motion, the phonons' mean energy is 75 meV, and so the Huang–Rhys factor is 8.3. That makes the band 0.51 eV wide at half its height in the cold, and 0.54 eV at 300 K. The two states' parabolas cross 0.51 eV up, which is the classical barrier to capture without light. Any error in HSE06's gap passes into these energies.", "These further numbers aren't settled. States at a charge of +3 and 0 aren't counted, since this method can't put a further, loosely held hole on the same footing as the trapped first one. If they are counted, then by r²SCAN's own states, at +3, +2, +1, 0, −2 and −3, without the trapped one, (+3/0) lies 0.64 eV above the valence-band top, and (0/−2) lies 2.32 eV above the valence-band top.", "Another form of this crystal is 3 meV per atom lower, so this one may be unstable to a distortion that this supercell can't hold."]}, "run_times": {"this_property": ["Our DFT code, r²SCAN single point (8 atoms, 108 k-points): 5 s on 4 vCPUs (AMD EPYC 9R45).", "Our DFT code, HSE06 single point with band energies (8 atoms, 72 k-points, bands at 2 k-points): 32 s on 16 vCPUs (Intel Xeon).", "Our DFT code, r²SCAN single point with band energies (8 atoms, 216 k-points, bands at 4 k-points): 9 s on 4 vCPUs (Intel Xeon Platinum 8375C).", "Our DFT code, r²SCAN DFPT Γ-point phonons, permittivity and Born charges with their ground state (8 atoms, 108 k-points, further k-points of its own for the field's response): 11 s on 16 vCPUs (Intel Xeon).", "pydefect, finite-size charge corrections, 55 runs: 2 to 4 s each on 4 vCPUs, summing to 2.1 min.", "Its runs, timed or not, include those on the perfect crystal, and any on an element, but not those behind its hull of competing phases."]}}